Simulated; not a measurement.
{"formula": "Pb5Ge3O11", "space_group": "P3", "property": "band gap under pressure", "method": {"name": "r²SCAN, from cells of slightly less and more volume with the shape and atoms relaxed, at 0 K", "program": "dft", "known_error": "In our tests of r²SCAN on nine mostly stiff crystals without moments, the gap's dE/d ln V was on average 1.0 eV from the measured one and its dE/dP 7 meV per GPa, though a soft crystal's error per GPa can be many times that."}, "notes": ["The slopes leave out spin–orbit coupling, which can change them.", "The remaining notes are on the crystal's structure and ground state.", "The gap in r²SCAN is typically 20 to 30% too narrow, by our tests.", "With spin–orbit coupling a gap in r²SCAN is usually too narrow, so it needn't be nearer the real one than the gap without."], "caution": "The crystal's structure or ground state is in some doubt; see the notes after the results.", "values": {"gap_slope_with_pressure_meV_per_GPa": -99.3, "gap_slope_with_log_volume_eV": 3.72, "least_direct_gap_slope_with_log_volume_eV": 3.72, "hydrostatic_bulk_modulus_GPa": 37.5}, "measured": ["Measured: bulk modulus 39.44 GPa (trigonal, single crystal, 298 K, Hill average of single-crystal constants, adiabatic, resonance).", "Measured: bulk modulus 39.51 GPa (trigonal, single crystal, 298 K, Hill average of single-crystal constants, adiabatic, ultrasonic pulse)."], "structure": {"cell": {"a": 10.283, "c": 10.727}, "sites": [["Pb", "1a", 0, 0, 0], ["Pb", "1a", 0, 0, 0.3275], ["Pb", "1a", 0, 0, 0.6495], ["Pb", "1b", "1/3", "2/3", 0.3256], ["Pb", "1b", "1/3", "2/3", 0.6676], ["Pb", "1b", "1/3", "2/3", 0.9912], ["Pb", "3d", 0.3965, 0.0599, 0.5103], ["Pb", "3d", 0.408, 0.0804, 0.1437], ["Pb", "3d", 0.4119, 0.3394, 0.8488], ["Ge", "3d", 0.0556, 0.7165, 0.1695], ["Ge", "3d", 0.0529, 0.3274, 0.8325], ["Ge", "3d", 0.0645, 0.7091, 0.4728], ["O", "3d", 0.023, 0.6235, 0.3193], ["O", "3d", 0.0837, 0.8319, 0.8683], ["O", "3d", 0.1522, 0.5252, 0.8315], ["O", "3d", 0.1678, 0.4183, 0.1575], ["O", "3d", 0.1684, 0.1649, 0.4898], ["O", "3d", 0.1922, 0.1441, 0.1606], ["O", "3d", 0.1948, 0.4587, 0.4748], ["O", "3d", 0.2872, 0.0376, 0.6911], ["O", "3d", 0.3559, 0.094, 0.943], ["O", "3d", 0.4296, 0.4208, 0.0603], ["O", "3d", 0.4339, 0.4288, 0.5833]], "relaxed_in": "r²SCAN", "starting_structure": "a measured one from the Crystallography Open Database"}, "ground_state": {"method": "r²SCAN", "program": "dft", "energy_above_hull_meV_per_atom": 0, "band_gap_eV": 2.84, "band_gap_with_spin_orbit_eV": 2.71, "magnetic_order": "none"}, "notes_on_the_results": {"notes": ["With 2% less and more volume (steps of 0.02 in ln V), and the shape and atoms relaxed, the pressure changes by +0.79 and −0.71 GPa, which is a bulk modulus of 37.5 GPa. Each 1% of volume changes a by 0.34% and c by 0.31%.", "The r²SCAN gap changes by −79 meV when squeezed and by +70 meV when stretched, so dE/d ln V is 3.72 eV and dE/dP is −99.3 meV per GPa.", "The least direct gap changes by −79 meV when squeezed and by +70 meV when stretched, so its dE/d ln V is 3.72 eV and its dE/dP is −99.3 meV per GPa.", "The remaining notes are on the crystal's structure and ground state.", "The ground state's band edges weren't searched for again with spin–orbit coupling, so its gap with that may be too wide."]}, "run_times": {"this_property": ["r²SCAN relaxation in a fixed cell, 5 runs (57 atoms, 4×4×4 k-mesh): from 2.7 min (3 steps) to 5.2 min (7 steps) on 16 vCPUs (Intel Xeon), summing to 20 min.", "r²SCAN single point with band energies, 3 runs (57 atoms, 12 k-points): from 57 s to 91 s (both of those: bands at 35 k-points) on 16 vCPUs (Intel Xeon), summing to 3.8 min.", "Together these used 6.3 vCPU-hours."]}}